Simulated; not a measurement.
{"formula": "Tb2Fe2Si2C", "space_group": "C2/m", "property": "plasma frequency and Fermi velocity", "method": {"name": "r²SCAN", "program": "Our DFT code and BoltzTraP2 26.3.1", "known_error": "In our tests on 28 metals, its plasma frequencies missed the measured ones by 13% in the median and were mostly too high, most of all in the magnets Fe and FeSn, at 1.7 and 2.6 times the measured."}, "notes": ["BoltzTraP2 interpolated the bands from 11204 irreducible k-points. The sums over the Fermi surface are at 300 K, without spin–orbit coupling, averaged over magnetic domains. The plasma frequency is Drude's, unscreened. All electrons are taken to have one mean free path λ, which isn't calculated. Correlations that make electrons heavier are left out.", "These are the figures of the magnetic order that is given, and can change much with that order.", "The remaining notes are on the crystal's structure and ground state.", "Tb is calculated as trivalent, with its 4f electrons held in the core, so their moment and levels are left out. Its PAW file is pslibrary's, regenerated with an added f projector that was set by agreement with VASP.", "r²SCAN can give a metal moments that are too large, or that the real one lacks, and can choose the wrong order."], "caution": "The crystal's structure or ground state is in some doubt; see the notes after the results.", "values": {"plasma_frequency_eV": 1.49, "rms_fermi_velocity_1e5_m_per_s": 2.07, "resistivity_times_mean_free_path_1e-16_ohm_m2": 49.9, "lowest_plasma_frequency_eV": 1.22, "highest_plasma_frequency_eV": 1.67, "resistivity_times_mean_free_path_along_best_axis_1e-16_ohm_m2": 39.3, "resistivity_times_mean_free_path_along_worst_axis_1e-16_ohm_m2": 73.1}, "structure": {"cell": {"a": 10.725, "b": 3.949, "c": 6.829, "beta": 130.26}, "sites": [["Tb", "4i", 0.4415, 0, 0.7073], ["Fe", "4i", 0.2005, 0, 0.0974], ["Si", "4i", 0.1602, 0, 0.7155], ["C", "2a", 0, 0, 0]], "relaxed_in": "r²SCAN", "starting_structure": "a calculated one from the Materials Project"}, "ground_state": {"method": "r²SCAN", "program": "our DFT code", "energy_above_hull_meV_per_atom": 0, "magnetic_order_without_4f_moments": "antiferromagnetic"}, "notes_on_the_results": {"notes": ["The plasma frequency is 1.67 eV at 6° from the normal to the bc plane, 1.56 along b and 1.22 at 6° from c, with a root mean square of 1.49. On their own k-mesh, these sums have 0.32 states per eV and atom at the Fermi level.", "The resistivity times λ is 39.3 × 10⁻¹⁶ Ω m² at 3° from the normal to the bc plane, 47.7 along b and 73.1 at 3° from c, with a harmonic mean of 49.9.", "The remaining notes are on the crystal's structure and ground state.", "Learned potentials relaxed some other structures of this formula and put them higher, and DFT didn't calculate them, so one may still be lower.", "In its magnetic order, a distortion shifts atoms by up to 0.02 Å, which is averaged out in the structure that is given."]}, "run_times": {"this_property": ["Our DFT code, r²SCAN single point with band energies, 31 runs (14 atoms, 486 k-points, spin-polarised): from 43 s (bands at 162 k-points) to 2.0 min (bands at 662 k-points) on 16 vCPUs, summing to 35 min.", "BoltzTraP2, band interpolation and Boltzmann transport, 3 runs (14 atoms, 12 bands): from 4 s (162 irreducible k-points) to 8 s (1,284 irreducible k-points) on 4 vCPUs (AMD EPYC), summing to 16 s.", "BoltzTraP2, band interpolation and Boltzmann transport, 2 runs (14 atoms, 12 bands): 40 s (3,968 irreducible k-points) and 4.7 min (11,204 irreducible k-points) on 32 vCPUs (AMD EPYC).", "Together these used 12 vCPU-hours."]}}